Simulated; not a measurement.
{"formula": "Li6CdPb", "space_group": "R-3m", "property": "optical response and colour of a metal", "method": {"name": "r²SCAN", "program": "dft", "known_error": "In our tests on 21 metals, its reflectance near 633 nm missed the measured one by 4 percentage points in the median, but by 19 to 28 in copper, TiN and AuAl₂, and in an earlier test by 38 in VN."}, "notes": ["The spectrum is that of independent particles, without local fields or spin–orbit coupling. The free electrons' damping isn't calculated, but taken as 0.1 eV. The transitions between bands are smeared by 0.1 eV, and their lifetimes, which would smooth peaks and dips, are left out.", "A reflectance is a flat surface's at normal incidence, and the colour is that of its mirror reflection in daylight. They and ε are means over polarisations. The film is free-standing and has that mean ε, and the sunlight is AM1.5G. The sphere is far smaller than the wavelength, and a value for a range is a mean over photon energy. The dip is the lowest clear local minimum from 390 to 750 nm, and its place is only rough.", "The lowest plasmon is taken as the first energy at which ε₁ rises through zero with an ε₂ under 2, or under 5 if that zero is sharp. The strongest peak of energy loss can lie far higher. Over 8 eV ε₁ often grazes zero, so the plasmon can be many eV wide, and another zero could have counted. Its energy hasn't been tested against measurement."], "values": {"unscreened_plasma_energy_of_free_electrons_eV": 5.2, "least_unscreened_plasma_energy_over_polarisations_eV": 4.57, "polarisation_of_plasmon_and_onset": "across c", "lowest_plasmon_eV": 8.92, "interband_onset_eV": null, "reflectance_percent": {"450 nm": 28, "550 nm": 62, "633 nm": 73, "650 nm": 75}, "permittivity_at_633_nm": {"ε1": -9.3, "ε2": 5.8}, "dip_in_reflectance": {"wavelength_nm": 460, "reflectance_percent": 27}, "interband_ε2": {"0.5 eV": 71, "0.75 eV": 28, "1 eV": 16, "1.25 eV": 14, "1.5 eV": 13, "2 eV": 5.1, "3 eV": 11, "5 eV": 3.7}, "plasmonic_quality_−ε1/ε2_at_633_nm": 1.6, "colour_CIELAB": {"L*": 81, "a*": 7, "b*": 31, "C*": 32}, "sunlight_absorbed_by_an_opaque_piece_percent": 31, "daylight_through_a_10_nm_film_percent": 60, "width_of_hyperbolic_range_eV": 0.0, "absorption_of_a_small_sphere_in_water_um2_per_um3": {"400 to 700 nm": 33, "700 to 1350 nm": 4.7}, "mean_interband_ε2_from_800_to_2500_nm": 24}, "structure": {"cell": {"a": 4.716, "c": 22.98}, "sites": [["Li", "6c", 0, 0, 0.1261], ["Li", "6c", 0, 0, 0.2452], ["Li", "6c", 0, 0, 0.375], ["Cd", "3a", 0, 0, 0], ["Pb", "3b", 0, 0, 0.5]], "relaxed_in": "r²SCAN", "starting_structure": "a calculated one from the Alexandria database"}, "ground_state": {"method": "r²SCAN", "program": "dft", "energy_above_hull_meV_per_atom": 19, "magnetic_order": "none"}, "notes_on_the_results": {"notes": ["The free electrons' plasma energy is 5.20 eV (5.5 across c and 4.6 along c). The plasmon is given for light polarised across c, where the crystal conducts best. That polarisation's ε₁ first rises through zero at 2.53 eV, but with an ε₂ of 3.3 that is too damped to count as a plasmon. With such a loss a zero counts only if its width is under a fifth of its energy, and this one's width is 0.67 eV. The lowest zero that is sharp, or has little loss, is the plasmon at 8.92 eV.", "Up to 8 eV, the mean ε₂ of the transitions between bands has a local peak of 12 at 3.2 eV. For light polarised across c, the ε₂ of the transitions between bands is already over 1 at 0.3 eV, the lowest energy that is looked at, so no onset is given. A clear window, in which it stays under 1 just above the plasmon, is looked for only where the plasmon lies under 5 eV.", "At 633 nm, depending on the polarisation, it reflects 72% across c and 76% along c, a contrast of 4 points.", "Between 0.5 and 5 eV, a small sphere of it in water absorbs with its most prominent peak at 2.31 eV, where its cross-section for each volume is 71 μm² per μm³ and ε is −2.9 + 2.9i for the polarisation that absorbs most. By 5 eV that cross-section has risen further, to 129. The sphere's plasmon needs ε₁ near −3.5 and a small ε₂.", "From 2.54 eV to 3.21 eV, ε₁ is negative for one polarisation and positive for another. But to count as hyperbolic it has to be larger in size than ε₂ in both, and no such range is 0.05 eV wide. Within that stretch it comes nearest at 2.98 eV, where ε is 5.9 + 11i across c and −5.7 + 10i along c."]}, "run_times": {"this_property": ["r²SCAN single point with independent-particle optics (8 atoms, 500 k-points, 71 bands, k·p interpolation between the k-points): 1.7 min on 4 vCPUs (Intel Xeon)."]}}